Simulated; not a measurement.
{"formula": "ZrCoBi", "space_group": "F-43m", "property": "surface energy and band edges", "of": {"face": "(1 1 0)", "termination": "ZrCoBi, with ZrCoBi at 2.19 Å beneath it as cut"}, "method": {"name": "r²SCAN on a slab, with HSE06 for the band edges that are marked so", "program": "dft", "known_error": "In our tests on ten faces, ionisation energies were on average 0.4 eV off in HSE06 and 0.8 in r²SCAN, and up to 1.1 and 1.7 too low (MgO), and seven faces' affinities 0.3 and 0.4 eV off on average, and up to 0.9 and 1.2; the surface energy is untested."}, "notes": ["The slab has no spin, so any moment that Co would take up at the face is left out.", "The band edges are the crystal's own, and leave out the face's states in the gap.", "The cut breaks 14.8 Zr–Bi (3.09 Å), 7.4 Co–Bi (2.68 Å) and 7.4 Zr–Co (2.68 Å) bonds per nm², for the two new faces together.", "The slab is bare and stoichiometric. A learned potential (PET-OMat) chose its cut and starting positions, from which r²SCAN relaxed it, with its middle held. A reconstruction may have been missed."], "caution": "The crystal's structure or ground state is in some doubt; see the notes after the results.", "structure": {"cell": {"a": 6.184}, "sites": [["Zr", "4a", 0, 0, 0], ["Co", "4c", 0.25, 0.25, 0.25], ["Bi", "4b", 0.5, 0.5, 0.5]], "relaxed_in": "r²SCAN", "starting_structure": "a calculated one from the Materials Project", "slab": {"atoms": 30, "thickness_A": 21.9, "surface_cell": {"a": 4.37, "b": 6.18, "gamma": 90.0}}}, "values": {"surface_energy_J_per_m2": 1.58, "ionisation_energy_eV": 4.22, "electron_affinity_eV": 3.08, "ionisation_energy_hse06_eV": 4.32, "electron_affinity_hse06_eV": 3.01, "gap_at_face_eV": 0.38, "filled_surface_states_above_valence_top_eV": 0.14, "empty_surface_states_below_conduction_bottom_eV": 0.62, "tensile_surface_stress_averaged_over_directions_N_per_m": 1.4, "outer_atoms_move_out_from_slab_middle_A": {"Zr": -0.17, "Co": -0.21, "Bi": 0.25}}, "ground_state": {"method": "r²SCAN", "program": "dft", "energy_above_hull_meV_per_atom": 0, "magnetic_order": "none"}, "notes_on_the_results": {"notes": ["The values leave out spin–orbit coupling, which takes the crystal's gap from 1.14 to 1.11 eV, and can move both band edges.", "The remaining notes are on the crystal's structure and ground state.", "Spin–orbit coupling narrows the gap in r²SCAN little, if at all. In our tests on such compounds of Pb, Bi or Po, that gap was typically 20 to 30% narrower than HSE06's, which may itself be too wide."]}, "run_times": {"this_property": ["The learned potential PET-OMat, first guess at the structure, which DFT may not use (3 atoms): 7 s on 4 vCPUs (Intel Xeon).", "The learned potential PET-OMat, screening and relaxations of candidate slabs, 3 runs (at most 128 atoms): from 24 s (1 face) to 59 s (7 faces) on 16 vCPUs, summing to 1.9 min.", "r²SCAN relaxation in a fixed cell, 7 runs (cell with vacuum): from 15 s (12 atoms, 81 k-points, 4 steps) to 54 s (42 atoms, 36 k-points, 2 steps) on 16 vCPUs (AMD EPYC), summing to 3.5 min.", "r²SCAN relaxation in a fixed cell (12 atoms, 16 k-points, cell with vacuum, 4 steps): 20 s on 4 vCPUs (AMD EPYC).", "r²SCAN single point, 13 runs: from 6 s (3 atoms, 175 k-points) to 78 s (21 atoms, 35 k-points, cell with vacuum) on 4 vCPUs (AMD EPYC), summing to 7.6 min.", "r²SCAN single point, 6 runs (cell with vacuum): from 24 s (18 atoms, 169 k-points) to 77 s (42 atoms, 81 k-points) on 16 vCPUs (AMD EPYC), summing to 4.0 min.", "r²SCAN single point with band energies, 2 runs (cell with vacuum): 56 s (30 atoms, 35 k-points, bands at 26 k-points) and 99 s (42 atoms, 81 k-points, bands at 16 k-points) on 16 vCPUs (AMD EPYC).", "r²SCAN single point with band energies, 2 runs (3 atoms, bands at 1 k-point): 5 s (6×6×6 k-mesh) and 5 s (5×5×5 k-mesh) on 4 vCPUs (AMD EPYC).", "HSE06 single point with band energies (3 atoms, 6×6×6 k-mesh, bands at 2 k-points): 7 s on 16 vCPUs (AMD EPYC).", "HSE06 single point, 3 runs (cell with vacuum): from 2.8 min (12 atoms, 25 k-points) to 42 min (30 atoms, 16 k-points) on 16 vCPUs (AMD EPYC), summing to 51 min.", "Together these used 17 vCPU-hours.", "These runs were for 4 cuts of its faces together."]}}